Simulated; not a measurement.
{"material": "amorphous SiO₂/largely crystalline HfO₂ with an oxide layer of 50% La and 50% Zr, at 3.6×10¹⁴ cations/cm²", "family": "thinner and thicker dipole layers between amorphous silica and largely crystalline hafnia", "design": {"dopant": "La", "codopant": "Zr", "share": 50, "cations": 4}, "added_cations_1e14_per_cm2": {"La": 1.81, "Zr": 1.81}, "method": "Learned potentials made this structure. NEP89 quenched the two films, and PET-MAD relaxed them, and then, with every mass set to 25 u, melted the middle of the stack at 5000 K, held it at 3200 K for 4.5 ps, cooled it to 1400 K in 9 ps and then to 100 K, and relaxed it. r²SCAN at 500 eV (PAW, Γ point, dipole correction) then relaxed it for up to 12 steps, towards 0.12 eV/Å. Atoms tagged 0 stayed where the potentials put them, and those tagged 2 moved as one body. The undoped stacks' and crystalline oxides' values were calculated beforehand in the DFT code, with the same PAW files. A threshold shift is the vacuum step of a blank, which is the same stack with a layer of HfO₂, less this stack's. The blank's layer has as many cations as this one. What HSE06 adds to the blank is taken from a blank with eight. No cell was tested for whether bonds still join the silica to the hafnia.", "check_against_measurements": "At this dose the method failed its check. With La, Al and Y, mean shifts from the blank were 0.165 V off, where predicting no shift gives 0.166, though the three came out in the measured order. From the stack with no layer, which wasn't the check's zero, they were 0.05 V off. The measured values were interpolated or scaled from other doses, and the other elements and quantities are unchecked at this one. Measured with La alone, in other stacks: −55 mV for each 10¹⁴/cm² (Suarez-Segovia et al., IEEE Electron Device Letters), and −0.35 V from a cap of unknown dose (Sato et al., VLSI Symposium 2008). No measured shift was compared for Zr.", "limits": "There is no silicon channel, gate metal or fixed charge, and the layer was put at the interface by hand. The potentials have no explicit long-range electrostatics. PET-MAD's energies favour large dipoles more than r²SCAN's do, so it probably exaggerates differences between layers. The slab's free faces can set its gap. The melt's height is fixed by an assumed volume for each oxide, which the added thickness mostly repeats.", "note": "This is one small glass. Its step scatters from glass to glass by 0.6 to 1.2 V, depending on the layer, so only the mean of many is a prediction. A state's shares are as the DFT code divides it among the atoms, and another division would give other shares.", "zero_of_the_shifts": "The blank only adds HfO₂ to HfO₂, which should shift nothing, yet its vacuum step lies 0.21 ± 0.05 V from that of the stack with no layer, for an unknown cause. So the zero of these shifts is unsure by about that much, and those from the blank were mostly more negative than the measured ones.", "threshold_shift_of_all_cells_V": {"mean": -0.257, "standard_error": 0.071, "cells": 127, "mean_from_the_stack_with_no_layer": -0.046}, "r2SCAN": {"vacuum_step_hafnia_less_silica_eV": 0.188, "slab_gap_eV": 3.878, "highest_filled_state_shares": {"O": 0.92, "Si": 0.0, "Hf": 0.03, "La": 0.05, "Zr": 0.01}, "lowest_empty_state_shares": {"O": 0.69, "Si": 0.31, "Hf": 0.0, "La": 0.0, "Zr": 0.0}, "threshold_shift_V": -0.865, "largest_force_left_eV_per_angstrom": 0.142, "dopants": {"La": {"effective_coordination_number": 5.72, "oxygen_bond_angstrom": 2.429, "share_of_its_oxygens_on_Si": 0.33, "share_of_its_oxygens_on_Hf": 0.58}, "Zr": {"effective_coordination_number": 4.44, "oxygen_bond_angstrom": 2.013, "share_of_its_oxygens_on_Si": 0.33, "share_of_its_oxygens_on_Hf": 0.44}}, "Si_O_Si_bridges": 44, "oxygens_on_one_Si": 7, "O_O_bonds": 0}, "structure_from_the_learned_potentials": {"cell_angstrom": [10.5, 10.5, 28.0], "elements": "O Si O Si O O O O O O Si O Si O O O O Si O Si O O O Si O O Si O O O O Si Si Si O O Si O Si O O O O O O O Si Si Si O Si O Si Si O Si O O O O Si O Si Si O O O O O O Si O O Hf O O O O O O O Hf O O Hf O O Hf Hf Hf Hf O O O O O Hf O O O O O Hf O Hf Hf Hf O Hf O Hf Hf O O O Hf O Hf Hf O O O O Hf O O O O O O Hf O O Hf O O Hf O O Hf Hf O O O La Zr La O O O O O O Zr O", "tags": "10001100010110110101101110011001111100011100111000100111100001000000010011211212221112221112221121211221212112211211211221221222211222112112221111111111111", "positions_angstrom": [[0.958, 3.511, 9.968], [8.499, 0.38, 6.47], [6.005, 5.307, 8.062], [9.253, 5.872, 7.005], [7.973, 3.92, 15.517], [6.73, 4.1, 10.237], [2.183, 1.842, 8.251], [8.112, 10.235, 7.913], [0.698, 2.908, 6.33], [6.464, 8.781, 9.171], [9.8, 2.844, 7.177], [0.409, 6.756, 10.315], [0.969, 2.01, 9.335], [5.594, 0.103, 7.444], [2.676, 3.314, 11.832], [6.495, 0.885, 12.762], [1.512, 9.627, 7.919], [6.871, 7.976, 10.519], [10.091, 1.973, 8.514], [9.65, 7.56, 9.665], [4.239, 4.013, 9.65], [7.318, 10.379, 5.458], [6.546, 0.771, 9.97], [3.729, 4.332, 11.139], [6.739, 9.166, 11.642], [7.854, 5.862, 6.173], [1.434, 7.113, 6.156], [0.328, 9.727, 12.349], [2.706, 8.082, 9.902], [1.994, 0.681, 5.89], [9.397, 4.352, 7.544], [9.195, 7.645, 15.051], [10.233, 10.272, 10.961], [1.303, 4.122, 11.406], [10.196, 7.624, 13.775], [6.068, 6.633, 10.953], [5.011, 2.874, 6.255], [5.503, 6.865, 5.955], [4.252, 7.87, 5.962], [8.385, 7.428, 10.636], [1.93, 7.728, 12.406], [0.833, 0.873, 10.46], [9.069, 6.907, 8.268], [4.816, 9.271, 5.247], [10.11, 9.12, 9.791], [2.451, 5.518, 11.017], [6.423, 5.113, 11.536], [2.5, 8.381, 8.311], [2.096, 2.129, 6.646], [8.59, 2.023, 6.448], [1.866, 7.121, 10.924], [5.71, 4.23, 5.674], [5.738, 3.947, 8.938], [0.91, 8.619, 13.38], [7.346, 4.935, 12.824], [7.154, 0.298, 11.453], [0.177, 4.511, 12.382], [1.685, 7.072, 7.775], [0.053, 6.23, 6.037], [9.991, 10.393, 6.164], [1.025, 9.971, 6.389], [4.925, 4.7, 12.096], [6.66, 10.376, 8.625], [6.28, 5.552, 6.461], [3.852, 8.416, 7.429], [5.303, 1.534, 5.373], [3.381, 3.003, 6.221], [5.571, 2.79, 7.8], [1.128, 8.597, 5.561], [4.599, 2.612, 18.853], [5.718, 0.02, 5.82], [2.946, 6.941, 5.47], [0.506, 3.85, 15.324], [8.202, 9.398, 17.23], [6.446, 9.259, 20.933], [4.705, 5.385, 19.019], [2.943, 5.433, 17.043], [6.443, 4.012, 20.935], [8.188, 0.064, 19.101], [8.196, 3.686, 22.746], [8.195, 8.937, 22.746], [4.693, 5.126, 21.228], [1.484, 9.188, 14.758], [8.462, 2.598, 18.597], [10.0, 1.216, 18.672], [9.944, 9.26, 20.93], [1.202, 1.244, 22.693], [8.194, 10.375, 21.22], [1.311, 4.18, 17.088], [2.829, 1.553, 18.551], [8.058, 4.236, 17.516], [9.947, 1.286, 20.739], [4.696, 1.244, 22.693], [2.942, 4.013, 20.935], [8.813, 2.296, 13.777], [1.213, 0.193, 19.185], [4.696, 10.374, 21.221], [4.82, 0.134, 18.909], [1.192, 3.684, 22.753], [3.055, 8.108, 16.887], [1.252, 5.416, 19.069], [6.445, 6.536, 20.744], [2.944, 7.79, 22.325], [8.065, 5.452, 19.138], [2.944, 2.537, 22.32], [4.604, 4.066, 17.338], [9.945, 2.54, 22.321], [0.932, 2.619, 18.365], [1.31, 9.223, 16.794], [1.19, 8.937, 22.747], [1.194, 5.124, 21.228], [10.001, 6.693, 18.602], [8.211, 8.963, 15.106], [2.947, 1.29, 20.733], [6.389, 2.999, 17.288], [2.933, 6.784, 18.558], [4.69, 3.684, 22.749], [6.372, 6.918, 18.611], [4.54, 9.426, 17.255], [9.948, 4.009, 20.934], [8.187, 1.247, 22.69], [9.9, 5.13, 17.33], [1.201, 6.496, 22.697], [1.193, 10.376, 21.22], [8.299, 7.889, 18.623], [2.949, 6.54, 20.741], [2.943, 9.264, 20.938], [9.944, 6.536, 20.743], [8.196, 6.496, 22.699], [9.967, 7.836, 16.507], [6.473, 1.505, 18.626], [6.443, 1.286, 20.734], [4.696, 8.934, 22.746], [6.445, 7.788, 22.325], [8.382, 6.286, 14.911], [7.041, 0.534, 16.909], [9.945, 7.792, 22.322], [4.627, 7.927, 18.872], [5.361, 6.935, 14.276], [6.442, 2.539, 22.318], [8.196, 5.126, 21.226], [4.695, 6.493, 22.703], [4.948, 10.291, 15.479], [1.113, 7.93, 18.468], [6.723, 1.959, 14.93], [6.419, 5.443, 14.815], [5.99, 9.007, 14.093], [8.762, 0.382, 11.228], [10.043, 10.439, 17.086], [2.742, 0.128, 17.147], [6.349, 8.4, 17.072], [6.414, 5.6, 17.022], [5.192, 3.931, 15.251], [9.474, 4.01, 14.066], [2.967, 2.908, 16.981]]}, "structure_after_r2SCAN": {"cell_angstrom": [10.5, 10.5, 28.0], "elements": "O Si O Si O O O O O O Si O Si O O O O Si O Si O O O Si O O Si O O O O Si Si Si O O Si O Si O O O O O O O Si Si Si O Si O Si Si O Si O O O O Si O Si Si O O O O O O Si O O Hf O O O O O O O Hf O O Hf O O Hf Hf Hf Hf O O O O O Hf O O O O O Hf O Hf Hf Hf O Hf O Hf Hf O O O Hf O Hf Hf O O O O Hf O O O O O O Hf O O Hf O O Hf O O Hf Hf O O O La Zr La O O O O O O Zr O", "tags": "10001100010110110101101110011001111100011100111000100111100001000000010011211212221112221112221121211221212112211211211221221222211222112112221111111111111", "positions_angstrom": [[1.017, 3.522, 9.93], [8.499, 0.38, 6.47], [6.005, 5.307, 8.062], [9.253, 5.872, 7.005], [8.015, 4.391, 15.209], [6.777, 4.073, 10.185], [2.183, 1.842, 8.251], [8.112, 10.235, 7.913], [0.698, 2.908, 6.33], [6.468, 8.786, 9.136], [9.8, 2.844, 7.177], [0.416, 6.772, 10.308], [0.974, 2.016, 9.33], [5.594, 0.103, 7.444], [2.725, 3.341, 11.823], [6.443, 0.967, 12.656], [1.512, 9.627, 7.919], [6.874, 7.994, 10.49], [10.091, 1.973, 8.514], [9.65, 7.569, 9.664], [4.248, 4.045, 9.642], [7.318, 10.379, 5.458], [6.52, 0.801, 9.93], [3.773, 4.368, 11.144], [6.755, 9.194, 11.597], [7.854, 5.862, 6.173], [1.434, 7.113, 6.156], [0.289, 9.706, 12.264], [2.7, 8.094, 9.902], [1.994, 0.681, 5.89], [9.397, 4.352, 7.544], [9.072, 8.104, 14.936], [10.206, 10.283, 10.902], [1.355, 4.129, 11.372], [10.149, 7.691, 13.785], [6.064, 6.626, 10.793], [5.011, 2.874, 6.255], [5.503, 6.865, 5.955], [4.252, 7.87, 5.962], [8.39, 7.45, 10.638], [1.893, 7.729, 12.423], [0.831, 0.877, 10.442], [9.069, 6.907, 8.268], [4.816, 9.271, 5.247], [10.091, 9.134, 9.724], [2.475, 5.542, 11.014], [6.483, 5.15, 11.426], [2.5, 8.381, 8.311], [2.096, 2.129, 6.646], [8.59, 2.023, 6.448], [1.862, 7.142, 10.94], [5.71, 4.23, 5.674], [5.738, 3.947, 8.938], [0.875, 8.668, 13.359], [7.45, 5.052, 12.674], [7.139, 0.332, 11.406], [0.19, 4.483, 12.312], [1.685, 7.072, 7.775], [0.053, 6.23, 6.037], [9.991, 10.393, 6.164], [1.025, 9.971, 6.389], [5.013, 4.702, 12.053], [6.66, 10.376, 8.625], [6.28, 5.552, 6.461], [3.852, 8.416, 7.429], [5.303, 1.534, 5.373], [3.381, 3.003, 6.221], [5.571, 2.79, 7.8], [1.128, 8.597, 5.561], [4.649, 3.008, 18.652], [5.718, 0.02, 5.82], [2.946, 6.941, 5.47], [0.467, 3.835, 15.295], [8.217, 9.791, 17.094], [6.47, 9.646, 20.701], [4.719, 5.778, 18.794], [2.945, 5.791, 16.825], [6.468, 4.399, 20.703], [8.226, 0.479, 18.881], [8.221, 4.073, 22.514], [8.22, 9.324, 22.514], [4.718, 5.513, 20.996], [1.419, 9.37, 14.675], [8.536, 2.982, 18.274], [10.047, 1.616, 18.461], [9.969, 9.647, 20.698], [1.227, 1.631, 22.461], [8.219, 10.762, 20.988], [1.324, 4.514, 16.961], [2.894, 1.909, 18.348], [8.076, 4.621, 17.23], [9.972, 1.672, 20.507], [4.721, 1.631, 22.46], [2.967, 4.4, 20.703], [8.721, 2.211, 13.84], [1.262, 0.515, 18.913], [4.721, 10.761, 20.989], [4.813, 0.536, 18.7], [1.218, 4.071, 22.521], [3.09, 8.503, 16.72], [1.248, 5.789, 18.831], [6.47, 6.923, 20.512], [2.969, 8.177, 22.093], [8.093, 5.81, 18.868], [2.969, 2.924, 22.088], [4.623, 4.432, 17.131], [9.97, 2.926, 22.089], [1.007, 3.002, 18.273], [1.338, 9.644, 16.707], [1.215, 9.324, 22.515], [1.219, 5.511, 20.996], [9.977, 7.059, 18.362], [8.391, 9.598, 14.919], [2.972, 1.677, 20.501], [6.43, 3.37, 17.059], [2.964, 7.156, 18.331], [4.715, 4.071, 22.517], [6.387, 7.273, 18.368], [4.592, 9.818, 17.045], [9.973, 4.396, 20.702], [8.212, 1.634, 22.458], [9.924, 5.524, 17.038], [1.226, 6.883, 22.465], [1.218, 10.763, 20.988], [8.265, 8.286, 18.495], [2.974, 6.927, 20.509], [2.968, 9.651, 20.706], [9.969, 6.923, 20.511], [8.221, 6.883, 22.467], [9.787, 8.17, 16.417], [6.498, 1.914, 18.429], [6.468, 1.673, 20.502], [4.721, 9.32, 22.514], [6.47, 8.175, 22.093], [7.817, 7.144, 14.712], [6.913, 0.842, 16.774], [9.97, 8.179, 22.09], [4.679, 8.314, 18.64], [5.206, 7.064, 13.842], [6.468, 2.926, 22.086], [8.221, 5.513, 20.994], [4.72, 6.88, 22.471], [4.995, 10.575, 15.212], [1.114, 8.284, 18.252], [6.533, 2.13, 14.777], [6.338, 5.689, 14.533], [6.128, 9.061, 14.072], [8.746, 0.419, 11.152], [10.058, 10.815, 16.906], [2.808, 0.521, 16.891], [6.392, 8.729, 16.791], [6.379, 5.927, 16.771], [5.131, 4.18, 15.066], [9.521, 3.883, 13.967], [2.985, 3.266, 16.806]]}, "run_times": ["melt and quench of 2 cells with the learned potential PET-MAD, 64 runs (155 atoms): 3,767 to 5,596 s each on 4 vCPUs (AMD EPYC, Intel Xeon).", "r²SCAN relaxation, 128 runs (155 atoms): 109 to 782 s each on 16 vCPUs (AMD EPYC, Intel Xeon).", "HSE06 single point, 3 runs (155 atoms): 532 to 714 s each on 16 vCPUs (AMD EPYC, Intel Xeon)."]}